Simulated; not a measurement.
{"formula": "Cs2Te5", "space_group": "Cmcm", "property": "spin–orbit splittings at the band edges", "method": {"name": "r²SCAN with spin–orbit coupling", "program": "dft", "known_error": "In our tests on 11 semiconductors with no atom heavier than tellurium, r²SCAN's split-off energies were typically 5% under the measured ones (in Carrier and Wei, arXiv:cond-mat/0403409), while its gaps are usually too narrow, and its spin splittings have had only one test against measurement (Sakano et al., arXiv:1205.3005)."}, "notes": ["The bands, and so the gap, were made self-consistent with spin–orbit coupling, with no atom moved.", "The crystal has an inversion, which with time reversal keeps every level twofold, so no band's spins are split.", "The remaining notes are on the crystal's structure and ground state.", "Without spin–orbit coupling, a narrow gap in r²SCAN+rVV10 of a compound of Sb, Te, Hg or Tl can be too wide as well as too narrow."], "values": {"r²SCAN_gap_without_the_coupling_eV": 0.56, "r²SCAN_gap_with_the_coupling_eV": 0.5, "valence_top_at": "Γ", "conduction_bottom_at": "Γ", "valence_spin_splitting_meV": 0, "valence_spin_splitting_coefficient_α_eV_Å": 0, "conduction_spin_splitting_meV": 0, "conduction_spin_splitting_coefficient_α_eV_Å": 0}, "structure": {"cell": {"a": 9.37, "b": 12.266, "c": 10.166}, "sites": [["Cs", "4c", 0, 0.0689, 0.25], ["Cs", "4c", 0, 0.711, 0.25], ["Te", "4c", 0, 0.3881, 0.25], ["Te", "16h", 0.2317, 0.3915, 0.0386]], "relaxed_in": "r²SCAN+rVV10", "starting_structure": "a calculated one from the Materials Project"}, "ground_state": {"method": "r²SCAN+rVV10", "program": "dft", "energy_above_hull_meV_per_atom": 0, "magnetic_order": "none"}, "notes_on_the_results": {"notes": ["Without the coupling, neither edge is a threefold level that lies clear of the other bands, so no split-off energy is given."]}, "run_times": {"this_property": ["r²SCAN single point, 2 runs (14 atoms): 13 s (16 k-points) and 17 s (60 k-points) on 4 vCPUs (AMD EPYC).", "r²SCAN single point with band energies (14 atoms, 48 k-points, bands at 53 k-points): 16 s on 16 vCPUs (AMD EPYC).", "r²SCAN single point with band energies (14 atoms, 48 k-points, bands at 4 k-points): 20 s on 4 vCPUs (AMD EPYC).", "r²SCAN+SOC single point with band energies (14 atoms, 32 k-points, with a search for the band edges over many further k-points): 27 s on 16 vCPUs (AMD EPYC).", "Together these used 15 vCPU-minutes."]}}